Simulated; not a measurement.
{"material": "amorphous Si₁O₁.₇₁N₀.₁₉ on GaN", "family": "amorphous insulators on GaN and silicon carbide", "design": {"channel": "GaN", "host": "Si", "guest": "Si", "share": 0.1, "nitrogen": 0.1}, "what": "band alignment of amorphous Si₁O₁.₇₁N₀.₁₉ on GaN(0001)", "method": "The line-up is the mean of 10 stacks in r²SCAN, and the insulator's edges are the median of 6 vibrating cells in dielectric-dependent PBE0. All were quenched with the learned potential PET-MAD. The channel's edges are HSE06's, with spin–orbit coupling. The code is our DFT code, but for the channel's lattice and spin–orbit shift and the permittivity, which are VASP's. The interfaces are abrupt, with no interlayer. A stack has a gap if r²SCAN gives it over 0.3 eV at its one k-point. The others are averaged in, and the barriers are unsound if they are the majority. The optical permittivity is from r²SCAN in VASP.", "check_against_measurements": {"summary": "Barriers for holes were compared with 18 photoemission values from three groups, mostly of simple oxides on GaN. A change of insulator within one group's values was 0.63 eV off, against 1.03 eV for predicting no change, but among the metal oxides alone it was hardly better than predicting no change. Barriers for electrons failed the same check (1.6 eV off, no better than no change), and oxynitrides, the interface's own dipole and the other properties are unchecked.", "properties": {"barrier for holes": {"bar": "missed, with an error in a change of 0.63 eV, where 0.5 was allowed and predicting no change gives 1.03", "least_change_taken_as_resolved": "0.65 eV"}}, "failed": {"barrier for electrons": "an error in a change of 1.63 eV, against a bar of 0.50 and 1.60 for predicting no change"}}, "known_limit": "Against 12 measured cases on GaN and SiC, ten of this method's conduction edges were within about 0.8 eV, as often high as low. MgO's was about 3 eV too low, and that of an oxide of Al and Ti 1.5 eV too high. So a change in the barrier for electrons between insulators was no better than predicting none.", "caveats": ["By our own rule, a cell is partly crystallised if its cations' strongest Bragg peak is over half a perfect crystal's. Glassy ones have 0.15 to 0.4 of it, and some lie between.", "The hybrid's gaps of these glasses can miss those of real films by about 2 eV either way. Silica's is 9.9 eV against a measured 8.9 (Afanas'ev and Stesmans, 2000), and MgO's barriers on GaN are 2.3 eV for holes and 0.1 for electrons, against a measured 1.2 and 2.8 (Supardan and colleagues, 2019)."], "against_photoemission": "This very pair wasn't compared. In the check's SiO₂ on GaN, the barrier for holes is within 0.1 eV of the median of 2 series of measurements (whose values span 1.2 eV). Nitrogen moves the valence edge, and this design may miss by another amount.", "percent_of_stacks_with_a_gap": 90.0, "channel_gap_ev": 3.154, "values": {"electron_barrier_ev": 3.854, "hole_barrier_ev": 1.538, "insulator_gap_ev": 8.546, "density_g_cm3": 2.292, "optical_permittivity": 2.27}, "standard_errors_of_sampling": {"electron_barrier_ev": 0.197, "hole_barrier_ev": 0.252, "insulator_gap_ev": 0.257, "density_g_cm3": 0.049, "optical_permittivity": 0.028}, "partly_crystallised_but_counted_with_the_rest": {"stacks": "0 of 10", "cells_of_the_glass": "0 of 6"}, "definitions": "The barrier for holes is the channel's valence edge less the insulator's, and that for electrons is the insulator's conduction edge less the channel's. By our own rule, the glass's valence edge passes over one filled level for every 20 anions, which in oxides usually puts it 0.2 to 0.7 eV under the highest, and with nitrogen can put it further. Its conduction edge passes over up to as many empty levels that are spread over fewer than ten atoms.", "run_times": ["r²SCAN and HSE06 on the channel's crystal in our DFT code (4 atoms): 11 s on 16 vCPUs (Intel Xeon).", "melt, quench and vibrations of the glass with PET-MAD, 6 runs (119 atoms): 1,652 to 2,579 s each on 4 vCPUs (AMD EPYC).", "r²SCAN relaxation of the glass in our DFT code, 6 runs (119 atoms): 101 to 241 s each on 16 vCPUs (AMD EPYC, Intel Xeon).", "levels of the glass in our DFT code, once with HSE06 and twice with dielectric-dependent PBE0, 6 runs (119 atoms): 208 to 285 s each on 16 vCPUs (AMD EPYC).", "melt and quench of the insulator on the channel with PET-MAD, 10 runs (301 atoms): 789 to 1,526 s each on 16 vCPUs (AMD EPYC, Intel Xeon).", "r²SCAN relaxation of the stack in our DFT code, 10 runs (391 atoms): 359 to 948 s each on 16 vCPUs (AMD EPYC, Intel Xeon)."]}